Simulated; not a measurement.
{"formula": "Sn5TeSe4", "space_group": "C2/m", "property": "plasma frequency and Fermi velocity", "method": {"name": "r²SCAN+rVV10", "program": "The DFT code and BoltzTraP2 26.3.1", "known_error": "In our tests on 28 metals, its plasma frequencies missed the measured ones by 13% in the median and were mostly too high, most of all in the magnets Fe and FeSn, at 1.7 and 2.6 times the measured."}, "notes": ["The remaining notes are on the crystal's structure and ground state.", "The ground state's two gaps alone don't show whether spin–orbit coupling has inverted the bands."], "caution": "Some of these results are doubtful; see the notes after them.", "structure": {"cell": {"a": 14.183, "b": 4.281, "c": 10.487, "beta": 119.41}, "sites": [["Sn", "2a", 0, 0, 0], ["Sn", "4i", 0.2036, 0, 0.8088], ["Sn", "4i", 0.3947, 0, 0.6088], ["Te", "2c", 0, 0, 0.5], ["Se", "4i", 0.2032, 0, 0.2926], ["Se", "4i", 0.4067, 0, 0.1067]], "relaxed_in": "r²SCAN+rVV10", "starting_structure": "a calculated one from the Alexandria database"}, "values": {"plasma_frequency_eV": null, "rms_fermi_velocity_1e5_m_per_s": null, "resistivity_times_mean_free_path_1e-16_ohm_m2": null}, "ground_state": {"method": "r²SCAN+rVV10", "program": "dft", "energy_above_hull_meV_per_atom": 40, "magnetic_order": "none"}, "notes_on_the_results": {"notes": ["The sums over the Fermi surface are at 300 K, without spin–orbit coupling. The plasma frequency is Drude's, unscreened. All electrons are taken to have one mean free path λ, which isn't calculated. Correlations that make electrons heavier are left out. The figures below failed a check, so they are only a guide, and aren't given as values.", "The plasma frequency is 0.42 eV at 11° from a and 0.40 across that direction, with a root mean square of 0.41. The root-mean-square velocity is 4.67 × 10⁵ m/s. On their own k-mesh, these sums have 0.008 states per eV and atom at the Fermi level.", "The resistivity times λ is 1400 × 10⁻¹⁶ Ω m² at 13° from a, 1500 at 13° from the normal to the ab plane and 1600 along b, with a harmonic mean of 1500. A product of over 999 isn't given as a value, since it is only rough, and the k-mesh's noise can make it far too low.", "With under 0.02 states per eV and atom at the Fermi level the sums are unsure, since the k-meshes may miss or misjudge such small pockets of carriers. The valence and conduction bands overlap by next to nothing, if at all, so the number of carriers depends strongly on the temperature.", "These figures aren't settled: between the two densest k-meshes that were used, the lowest, the middle and the highest plasma frequency differ by 0.05, 0.04 and 0.05 eV, and their root mean square by 12%.", "These figures fail our check of the slopes at some points, where the interpolated ones are about 15% too shallow.", "The remaining notes are on the crystal's structure and ground state.", "The ground state's bands, in r²SCAN+rVV10, touch or overlap only slightly, and that functional can close a real gap."]}, "run_times": {"this_property": ["r²SCAN+rVV10 single point with band energies, 18 runs (10 atoms, 108 k-points): from 13 s (bands at 85 k-points) to 2.0 min (bands at 2,189 k-points) on 16 vCPUs (AMD EPYC), summing to 17 min.", "BoltzTraP2, band interpolation and Boltzmann transport, 4 runs (10 atoms): from 2 s (2 bands, 85 irreducible k-points) to 12 s (3 bands, 1,528 irreducible k-points) on 4 vCPUs (AMD EPYC), summing to 21 s.", "BoltzTraP2, band interpolation and Boltzmann transport, 2 runs (10 atoms, 3 bands): 44 s (4,591 irreducible k-points) and 9.3 min (13,134 irreducible k-points) on 32 vCPUs (Intel Xeon).", "Together these used 9.9 vCPU-hours."]}}